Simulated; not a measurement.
{"formula": "C7H8O2", "space_group": "P2_1/c", "property": "spin–orbit splittings at the band edges", "method": {"name": "r²SCAN with spin–orbit coupling", "program": "dft", "known_error": "In our tests on 11 semiconductors with no atom heavier than tellurium, r²SCAN's split-off energies were typically 5% under the measured ones (in Carrier and Wei, arXiv:cond-mat/0403409), while its gaps are usually too narrow, and its spin splittings have had only one test against measurement (Sakano et al., arXiv:1205.3005)."}, "notes": ["The bands, and so the gap, were made self-consistent with spin–orbit coupling, with no atom moved.", "The crystal has an inversion, which with time reversal keeps every level twofold, so no band's spins are split.", "Coordinates of k are in the reciprocal axes of the conventional cell.", "The remaining notes are on the crystal's structure and ground state.", "In a crystal of molecules, the gap in r²SCAN+rVV10 was typically 35 to 45% narrower than by G₀W₀ in our tests."], "values": {"r²SCAN_gap_without_the_coupling_eV": 4.91, "r²SCAN_gap_with_the_coupling_eV": 4.91, "valence_top_at": "zone-boundary point k = (0.5, 0, 0)", "conduction_bottom_at": "zone-boundary point k = (0.5, 0, 0)", "valence_spin_splitting_meV": 0, "valence_spin_splitting_coefficient_α_eV_Å": 0, "conduction_spin_splitting_meV": 0, "conduction_spin_splitting_coefficient_α_eV_Å": 0}, "structure": {"cell": {"a": 9.802, "b": 8.08, "c": 7.479, "beta": 108.11}, "sites": [["C", "4e", 0.0655, 0.0359, 0.2642], ["C", "4e", 0.1591, 0.5976, 0.7281], ["C", "4e", 0.2323, 0.2513, 0.2397], ["C", "4e", 0.2722, 0.6812, 0.892], ["C", "4e", 0.3111, 0.5451, 0.7871], ["C", "4e", 0.3494, 0.1308, 0.3221], ["C", "4e", 0.4062, 0.0245, 0.1885], ["H", "4e", 0.0483, 0.5171, 0.3067], ["H", "4e", 0.083, 0.0539, 0.4142], ["H", "4e", 0.1168, 0.6702, 0.6009], ["H", "4e", 0.2701, 0.6552, 0.0332], ["H", "4e", 0.3008, 0.6935, 0.3658], ["H", "4e", 0.3626, 0.0462, 0.0384], ["H", "4e", 0.4299, 0.1726, 0.4496], ["H", "4e", 0.5201, -0.0033, 0.2401], ["O", "4e", 0.0966, 0.1965, 0.1895], ["O", "4e", 0.253, 0.103, 0.7138]], "relaxed_in": "r²SCAN+rVV10", "starting_structure": "a measured one from the Crystallography Open Database"}, "ground_state": {"method": "r²SCAN+rVV10", "program": "dft", "energy_above_hull_meV_per_atom": 294, "magnetic_order": "none"}, "notes_on_the_results": {"notes": ["Without the coupling, neither edge is a threefold level that lies clear of the other bands, so no split-off energy is given.", "The remaining notes are on the crystal's structure and ground state.", "Its volume ends 7% smaller than in the measured structure from which it began. The calculation leaves out thermal and zero-point expansion."]}, "run_times": {"this_property": ["r²SCAN single point, 2 runs (68 atoms): 10 s (3×3×3 k-mesh) and 20 s (72 k-points) on 16 vCPUs (Intel Xeon).", "r²SCAN single point with band energies, 3 runs (68 atoms, 3×3×3 k-mesh): from 10 s (bands at 25 k-points) to 39 s (bands at 56 k-points) on 16 vCPUs (Intel Xeon), summing to 62 s.", "r²SCAN+SOC single point with band energies (68 atoms, 3×3×3 k-mesh, with a search for the band edges over many further k-points): 25 s on 16 vCPUs (Intel Xeon).", "Together these used 31 vCPU-minutes."]}}